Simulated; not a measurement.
{"material": "amorphous SiO₂/largely crystalline HfO₂ with an oxide layer of 75% Zr and 25% Ta", "family": "dipole layers between amorphous silica and largely crystalline hafnia", "design": {"dopant": "Zr", "codopant": "Ta", "share": 25}, "added_cations_1e14_per_cm2": {"Ta": 1.81, "Zr": 5.44}, "method": "Learned potentials made this structure. NEP89 quenched the two films, and PET-MAD relaxed them, and then, with every mass set to 25 u, melted the middle of the stack at 5000 K, held it at 3200 K for 4.5 ps, cooled it to 1400 K in 9 ps and then to 100 K, and relaxed it. r²SCAN at 500 eV (PAW, Γ point, dipole correction) then relaxed it for up to 12 steps, towards 0.12 eV/Å. Atoms tagged 0 stayed where the potentials put them, and those tagged 2 moved as one body. The undoped stacks' and crystalline oxides' values were calculated beforehand in the DFT code, with the same PAW files. A threshold shift is the vacuum step of a blank, which is the same stack with a layer of HfO₂, less this stack's.", "check_against_measurements": "This method missed its check: for six elements, differences between mean shifts were 0.32 V off, where 0.25 was allowed and predicting no change gives 0.44. That supports a large change's direction, and not its size. The other quantities are unchecked. No measured shift was compared for Zr.", "limits": "There is no silicon channel, gate metal or fixed charge, and the layer was put at the interface by hand. The potentials have no explicit long-range electrostatics. PET-MAD's energies favour large dipoles more than r²SCAN's do, so it probably exaggerates differences between layers. The slab's free faces can set its gap. The melt's height is fixed by an assumed volume for each oxide, which the added thickness mostly repeats.", "note": "This is one small glass. Its step scatters from glass to glass by 0.6 to 1.2 V, depending on the layer, so only the mean of many is a prediction. A state's shares are as the DFT code divides it among the atoms, and another division would give other shares.", "zero_of_the_shifts": "The blank only adds HfO₂ to HfO₂, which should shift nothing, yet its vacuum step lies 0.26 ± 0.05 V from that of the stack with no layer, for an unknown cause. So the zero of these shifts is unsure by about that much, and those from the blank were mostly more negative than the measured ones. This layer's mean shift is negative from the blank and positive from the stack with no layer, so the calculation doesn't show which way it moves a threshold.", "threshold_shift_of_all_cells_V": {"mean": -0.126, "standard_error": 0.059, "cells": 127, "mean_from_the_stack_with_no_layer": 0.139}, "r2SCAN": {"vacuum_step_hafnia_less_silica_eV": -2.323, "slab_gap_eV": 3.939, "highest_filled_state_shares": {"Si": 0.02, "O": 0.95, "Hf": 0.0, "Zr": 0.02, "Ta": 0.0}, "lowest_empty_state_shares": {"Si": 0.01, "O": 0.33, "Hf": 0.04, "Zr": 0.04, "Ta": 0.58}, "threshold_shift_V": 0.018, "largest_force_left_eV_per_angstrom": 0.052, "dopants": {"Ta": {"effective_coordination_number": 4.45, "oxygen_bond_angstrom": 1.922, "share_of_its_oxygens_on_Si": 0.44, "share_of_its_oxygens_on_Hf": 0.22}, "Zr": {"effective_coordination_number": 5.69, "oxygen_bond_angstrom": 2.095, "share_of_its_oxygens_on_Si": 0.42, "share_of_its_oxygens_on_Hf": 0.46}}, "Si_O_Si_bridges": 41, "oxygens_on_one_Si": 14, "O_O_bonds": 0}, "structure_from_the_learned_potentials": {"cell_angstrom": [10.5, 10.5, 29.0], "elements": "Si O Si Si Si O O Si O O Si O O O O O Si O Si O O O O Si O Si Si O O O O Si O O O Si Si Si O O O Si Si Si Si O Si O O O O O O Si O O Si O O O O O O O O O Si O O Si O O Hf Hf O O O O Hf O Hf O O O O O O O Hf O O O O Hf Hf O O O Hf Hf O O Hf Hf O O O Hf O O O O O O O Hf Hf O Hf O O O O O O O O Hf O Hf O Hf Hf O O Hf O Hf O Hf O Hf Hf O O Zr O O O O Zr O O O O O Zr Ta O Zr O O Ta Zr Zr O O O O", "tags": "0001010000011000011101010110001101000011101101101010110000110100111010112122212111221112112122221221222122112211222122111122111212112112212211111111111111111111111111111", "positions_angstrom": [[4.517, 4.554, 6.02], [3.075, 4.313, 6.714], [4.161, 9.939, 6.037], [7.755, 5.298, 13.63], [8.043, 7.101, 6.103], [4.621, 0.505, 9.931], [4.951, 3.144, 5.364], [3.866, 0.668, 8.518], [1.1, 3.578, 8.38], [8.564, 9.489, 8.469], [5.426, 1.963, 6.381], [4.049, 0.138, 16.917], [1.346, 6.296, 10.146], [9.339, 2.092, 8.108], [1.422, 2.11, 6.273], [8.844, 5.83, 5.506], [1.598, 0.598, 6.854], [10.304, 6.072, 12.165], [4.906, 1.246, 11.313], [7.687, 8.62, 10.916], [9.036, 8.365, 6.165], [4.252, 5.225, 11.659], [6.899, 2.22, 6.946], [2.224, 7.414, 10.955], [2.257, 0.732, 8.332], [4.845, 6.467, 10.776], [8.956, 8.756, 9.907], [7.51, 6.721, 7.601], [4.508, 1.939, 7.735], [8.569, 0.456, 6.212], [9.627, 7.935, 14.871], [2.479, 1.464, 12.911], [5.689, 4.797, 7.127], [5.01, 3.555, 13.683], [2.621, 10.382, 5.818], [6.006, 6.187, 7.899], [9.541, 4.578, 6.222], [8.461, 1.982, 6.727], [5.589, 7.436, 11.834], [5.772, 6.042, 9.503], [3.642, 7.349, 10.19], [9.264, 9.726, 7.002], [4.148, 3.75, 12.284], [5.184, 0.041, 15.752], [1.624, 3.633, 6.827], [1.196, 0.85, 12.086], [0.609, 9.875, 11.67], [5.227, 0.574, 5.566], [7.811, 6.228, 12.285], [0.638, 4.596, 5.963], [2.675, 3.08, 12.59], [5.017, 7.252, 7.179], [9.902, 9.908, 10.588], [7.148, 7.726, 12.144], [9.304, 4.631, 7.856], [4.519, 5.859, 5.029], [5.155, 7.275, 5.552], [0.322, 10.137, 7.046], [5.677, 1.434, 15.089], [7.2, 8.502, 13.578], [6.736, 7.377, 5.168], [4.362, 6.591, 15.63], [4.384, 8.617, 5.131], [4.37, 9.854, 7.677], [1.712, 8.962, 10.899], [9.917, 4.32, 10.172], [10.31, 5.914, 10.553], [8.979, 3.137, 5.705], [0.475, 7.429, 17.305], [10.008, 3.449, 8.741], [4.807, 2.841, 11.102], [9.511, 7.207, 9.84], [3.678, 2.931, 22.45], [1.944, 6.614, 19.766], [8.922, 1.52, 21.965], [3.681, 1.558, 23.925], [1.931, 4.048, 22.148], [9.009, 9.624, 16.72], [0.18, 2.934, 22.446], [6.342, 5.856, 14.28], [5.288, 1.387, 19.87], [1.845, 2.667, 18.343], [5.427, 1.52, 21.964], [3.676, 6.818, 23.896], [2.05, 8.152, 15.182], [0.272, 0.219, 19.773], [7.144, 2.358, 20.208], [1.934, 9.305, 22.136], [5.441, 6.521, 19.751], [7.328, 7.325, 16.422], [7.179, 4.379, 23.969], [0.134, 5.385, 20.103], [3.676, 4.376, 23.971], [0.182, 8.188, 22.417], [5.427, 5.526, 23.534], [8.927, 4.045, 22.154], [6.475, 9.7, 16.238], [3.685, 9.614, 23.955], [8.932, 0.264, 23.542], [10.419, 9.123, 18.415], [5.427, 4.046, 22.159], [0.181, 4.379, 23.963], [7.182, 8.185, 22.421], [3.625, 3.98, 18.503], [0.178, 6.818, 23.888], [5.424, 6.773, 21.942], [3.639, 2.704, 20.294], [8.821, 6.406, 19.882], [5.436, 9.303, 22.14], [1.931, 6.778, 21.938], [3.415, 4.358, 16.471], [7.196, 5.212, 19.86], [7.176, 1.56, 23.926], [0.183, 9.616, 23.955], [0.181, 1.56, 23.916], [9.004, 1.343, 19.868], [3.683, 8.186, 22.418], [7.176, 6.819, 23.897], [7.085, 3.805, 18.28], [1.801, 9.916, 17.802], [0.314, 8.0, 20.148], [8.982, 2.643, 18.344], [8.923, 6.775, 21.939], [7.186, 9.615, 23.96], [8.256, 0.861, 14.178], [3.636, 5.407, 19.985], [2.839, 7.509, 18.109], [1.93, 5.526, 23.527], [0.851, 5.791, 15.274], [7.176, 2.932, 22.452], [0.174, 2.695, 20.347], [7.205, 8.92, 18.033], [8.929, 5.526, 23.529], [1.772, 5.192, 18.201], [7.143, 7.788, 20.27], [5.434, 0.264, 23.544], [1.935, 1.522, 21.963], [0.168, 3.936, 18.7], [8.931, 9.303, 22.137], [1.934, 0.264, 23.541], [9.071, 5.112, 17.976], [1.899, 1.344, 19.837], [3.862, 9.218, 18.609], [3.719, 7.982, 20.328], [5.317, 2.629, 18.311], [2.36, 6.434, 16.413], [0.383, 0.116, 15.348], [2.521, 1.122, 14.471], [5.808, 10.232, 18.938], [3.52, 0.188, 19.946], [5.167, 4.629, 15.537], [3.803, 0.708, 12.333], [5.419, 7.878, 18.242], [6.348, 1.129, 12.131], [7.644, 3.669, 13.293], [8.493, 10.121, 19.102], [2.332, 10.031, 15.698], [9.36, 9.815, 14.874], [8.874, 5.454, 14.741], [9.298, 6.565, 16.414], [6.815, 3.838, 16.302], [2.292, 7.097, 12.539], [6.866, 2.0, 13.708], [0.658, 7.043, 13.679], [5.929, 7.816, 15.07], [8.822, 7.666, 18.361], [5.388, 5.131, 18.147], [0.043, 9.176, 13.04], [4.479, 9.442, 14.787]]}, "structure_after_r2SCAN": {"cell_angstrom": [10.5, 10.5, 29.0], "elements": "Si O Si Si Si O O Si O O Si O O O O O Si O Si O O O O Si O Si Si O O O O Si O O O Si Si Si O O O Si Si Si Si O Si O O O O O O Si O O Si O O O O O O O O O Si O O Si O O Hf Hf O O O O Hf O Hf O O O O O O O Hf O O O O Hf Hf O O O Hf Hf O O Hf Hf O O O Hf O O O O O O O Hf Hf O Hf O O O O O O O O Hf O Hf O Hf Hf O O Hf O Hf O Hf O Hf Hf O O Zr O O O O Zr O O O O O Zr Ta O Zr O O Ta Zr Zr O O O O", "tags": "0001010000011000011101010110001101000011101101101010110000110100111010112122212111221112112122221221222122112211222122111122111212112112212211111111111111111111111111111", "positions_angstrom": [[4.517, 4.554, 6.02], [3.075, 4.313, 6.714], [4.161, 9.939, 6.037], [7.44, 5.06, 13.33], [8.043, 7.101, 6.103], [4.604, 0.403, 9.925], [4.951, 3.144, 5.364], [3.866, 0.668, 8.518], [1.1, 3.578, 8.38], [8.564, 9.489, 8.469], [5.426, 1.963, 6.381], [3.658, -0.279, 16.696], [1.183, 6.256, 10.007], [9.339, 2.092, 8.108], [1.422, 2.11, 6.273], [8.844, 5.83, 5.506], [1.598, 0.598, 6.854], [10.074, 6.102, 12.013], [4.75, 1.132, 11.339], [7.395, 8.444, 10.697], [9.036, 8.365, 6.165], [4.049, 5.104, 11.538], [6.899, 2.22, 6.946], [2.058, 7.368, 10.819], [2.257, 0.732, 8.332], [4.651, 6.371, 10.702], [8.766, 8.653, 9.85], [7.51, 6.721, 7.601], [4.508, 1.939, 7.735], [8.569, 0.456, 6.212], [9.31, 7.687, 14.601], [2.204, 1.394, 12.769], [5.689, 4.797, 7.127], [4.733, 3.36, 13.585], [2.621, 10.382, 5.818], [6.006, 6.187, 7.899], [9.541, 4.578, 6.222], [8.461, 1.982, 6.727], [5.332, 7.325, 11.841], [5.694, 6.028, 9.495], [3.484, 7.273, 10.073], [9.264, 9.726, 7.002], [3.924, 3.625, 12.167], [4.797, -0.29, 15.51], [1.624, 3.633, 6.827], [0.942, 0.826, 11.89], [0.422, 9.812, 11.611], [5.227, 0.574, 5.566], [7.559, 6.062, 12.044], [0.638, 4.596, 5.963], [2.428, 3.003, 12.47], [5.017, 7.252, 7.179], [9.598, 9.757, 10.71], [6.934, 7.58, 11.968], [9.304, 4.631, 7.856], [4.519, 5.859, 5.029], [5.155, 7.275, 5.552], [0.322, 10.137, 7.046], [5.222, 1.141, 14.982], [7.046, 8.356, 13.397], [6.736, 7.377, 5.168], [4.002, 6.355, 15.332], [4.384, 8.617, 5.131], [4.37, 9.854, 7.677], [1.492, 8.903, 10.79], [9.832, 4.25, 10.172], [10.157, 5.873, 10.425], [8.979, 3.137, 5.705], [0.122, 7.015, 17.038], [10.008, 3.449, 8.741], [4.603, 2.71, 11.02], [9.351, 7.136, 9.709], [3.308, 2.363, 22.067], [1.567, 6.089, 19.395], [8.551, 0.952, 21.581], [3.31, 0.99, 23.541], [1.561, 3.481, 21.764], [8.62, 9.181, 16.52], [-0.191, 2.366, 22.062], [6.028, 5.618, 13.992], [4.922, 0.92, 19.499], [1.502, 2.162, 17.907], [5.057, 0.952, 21.581], [3.306, 6.25, 23.512], [1.729, 7.934, 15.08], [-0.147, -0.301, 19.568], [6.785, 1.854, 19.834], [1.563, 8.737, 21.753], [5.097, 5.978, 19.352], [6.933, 6.966, 16.084], [6.809, 3.811, 23.585], [-0.249, 4.842, 19.7], [3.305, 3.808, 23.587], [-0.188, 7.62, 22.033], [5.057, 4.959, 23.15], [8.557, 3.478, 21.77], [6.059, 9.317, 15.987], [3.314, 9.046, 23.571], [8.561, -0.304, 23.158], [10.033, 8.655, 18.175], [5.056, 3.478, 21.775], [-0.189, 3.811, 23.58], [6.811, 7.617, 22.037], [3.239, 3.435, 18.041], [-0.192, 6.25, 23.505], [5.054, 6.206, 21.559], [3.247, 2.175, 19.871], [8.434, 5.838, 19.495], [5.066, 8.735, 21.756], [1.561, 6.21, 21.554], [3.067, 4.021, 16.073], [6.806, 4.643, 19.422], [6.806, 0.992, 23.542], [-0.187, 9.048, 23.571], [-0.19, 0.992, 23.532], [8.629, 0.855, 19.508], [3.313, 7.618, 22.034], [6.806, 6.251, 23.513], [6.796, 3.266, 17.794], [1.458, 9.603, 17.719], [-0.047, 7.453, 19.824], [8.613, 2.12, 17.92], [8.553, 6.207, 21.555], [6.815, 9.047, 23.576], [7.952, 0.688, 14.264], [3.325, 4.861, 19.48], [2.43, 7.088, 17.829], [1.56, 4.959, 23.143], [0.555, 5.548, 14.907], [6.806, 2.364, 22.068], [-0.178, 2.18, 19.918], [6.822, 8.441, 17.727], [8.558, 4.958, 23.146], [1.392, 4.708, 17.809], [6.76, 7.22, 19.904], [5.064, -0.304, 23.16], [1.564, 0.954, 21.579], [-0.197, 3.427, 18.271], [8.561, 8.736, 21.754], [1.564, -0.304, 23.157], [8.689, 4.628, 17.567], [1.533, 0.748, 19.377], [3.512, 8.736, 18.349], [3.368, 7.41, 19.983], [4.987, 2.17, 17.914], [2.011, 6.061, 16.118], [-0.014, -0.072, 15.431], [2.114, 0.944, 14.31], [5.439, 9.735, 18.641], [3.198, -0.325, 19.707], [4.889, 4.482, 15.376], [3.518, 0.616, 12.223], [5.036, 7.372, 17.915], [6.078, 1.022, 12.285], [7.332, 3.466, 12.985], [8.098, 9.607, 18.859], [1.937, 9.834, 15.493], [9.045, 9.596, 14.726], [8.539, 5.137, 14.473], [8.926, 6.259, 16.067], [6.58, 3.219, 15.733], [2.147, 7.033, 12.394], [6.592, 1.941, 13.875], [0.481, 6.991, 13.499], [5.558, 7.591, 14.674], [8.446, 7.178, 18.058], [5.145, 4.649, 17.552], [-0.009, 9.165, 13.065], [4.116, 9.177, 14.463]]}, "run_times": ["melt and quench of 2 cells with the learned potential PET-MAD, 64 runs (169 atoms): 3,575 to 5,745 s each on 4 vCPUs (AMD EPYC).", "r²SCAN relaxation, 128 runs (169 atoms): 101 to 1,097 s each on 16 vCPUs (AMD EPYC, Intel Xeon).", "HSE06 single point, 4 runs (169 atoms): 649 to 826 s each on 16 vCPUs (AMD EPYC, Intel Xeon)."]}